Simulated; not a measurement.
{"formula": "Bi2Fe4O9", "space_group": "Pbam", "property": "relaxed structure and formation energy", "method": {"name": "r²SCAN+U (U = 2.5 eV on Fe)", "program": "dft", "known_error": "On oxides and halides with a U in our tests, it missed measured formation enthalpies by 0.03 eV per atom and volumes by 1% on average. Its competing phases and elements may have used one too. Put on one zero, their energies agreed within 0.13 meV per atom in nine of ten, but about one magnetic run in fifty ended in another state."}, "notes": ["The values with spin–orbit coupling rest on a further run, with no atom moved and the spins started along c. All the others leave it out. In our tests on four compounds of Pb, formation energies lay 0.12 eV per atom below measured enthalpies on average without the coupling, and 0.03 below with it.", "The hull is built from a list of measured and predicted phases of these elements, in the same method. Most of those were relaxed by a learned potential and then loosely by DFT, which in a few left the potential's cell as it was.", "The energies of the metals with a U, and of O₂, F₂ and Cl₂, each have a shift that is fitted to measured formation enthalpies.", "A label such as Fe1 counts that element's sites, in the structure's order.", "The formation energy is relative to rhombohedral Bi, Fe's fitted energy and O₂'s fitted energy.", "Our list of phases has no other structure of this formula, so none was compared.", "A non-collinear magnetic order, of which none was calculated, may be lower.", "Its gap is called direct or indirect in the zone of the magnetic cell, which is twice as large as the crystal's primitive cell and folds its bands.", "In our tests on oxides, the gap in r²SCAN with a U missed measured ones by 0.5 eV on average, and was about as often too wide as too narrow.", "r²SCAN+U can choose the wrong magnetic order, or give one to a crystal that really has none."], "values": {"formation_energy_eV_per_atom": -1.592, "energy_above_hull_meV_per_atom": 0, "band_gap_eV": 2.6, "gap_is_direct": false, "least_direct_gap_eV": 2.61, "density_g_per_cm3": 6.35, "volume_Å3_per_atom": 13.68, "magnetic_order": "antiferromagnetic", "kind_of_order_is_decided_in_this_method": true, "net_moment_μB_per_formula_unit": 0.0, "formation_energy_with_spin_orbit_eV_per_atom": -1.536, "band_gap_with_spin_orbit_eV": 2.54, "dimensions_of_bonding": 3, "is_polar": false, "nearest_neighbours_Å": {"Fe–O": 1.82, "Bi–O": 2.13}, "neighbours": {"Bi": "4 O (2 at 2.13, 1 at 2.17 and 1 at 2.48 Å) [BiO₄, all to one side, with angles of 73, 87, 88 and 153°]", "Fe1": "6 O (2 at 1.97, 2 at 2.04 and 2 at 2.06 Å) [FeO₆ octahedron, angles 81 to 97°]", "Fe2": "4 O (1 at 1.82, 1 at 1.86 and 2 at 1.91 Å) [FeO₄ tetrahedron, angles 105 to 113°]", "O1": "2 Fe at 1.82 Å (180° apart)", "O2": "2 Fe at 2.06 Å and 2 Bi at 2.17 and 2.48 Å", "O3": "3 Fe (1 at 1.86 and 2 at 1.97 Å)", "O4": "2 Fe at 1.91 and 2.04 Å and 1 Bi at 2.13 Å"}, "shortest_distances_of_other_pairs_Å": {"Fe–Fe": 2.91, "Bi–Fe": 3.36}, "lowest_mixture_of_other_formulas": [{"formula": "Fe2O3", "space_group": "R-3c", "share_of_atoms": 0.667, "formation_energy_eV_per_atom": -1.703, "structure_is_from": "the Materials Project"}, {"formula": "Bi2O3", "space_group": "P2_1/c", "share_of_atoms": 0.333, "formation_energy_eV_per_atom": -1.373, "structure_is_from": "the Materials Project"}], "energy_above_that_mixture_meV_per_atom": 0}, "measured": ["Measured at an unlisted temperature: a = 7.905 Å, b = 8.428 Å and c = 6.005 Å (Niizeki and Wachi, Zeitschrift für Kristallographie 127, 173, 1968; COD 9008148). The relaxed volume is 2.6% larger. In the measured cell, the relaxed fractional coordinates put every atom within 0.15 Å of its measured place.", "The measured magnetic order is antiferromagnetic, in a noncollinear pattern, by neutron diffraction (quoted by Beauvois et al., arXiv:1909.09573, 2019).", "The measured Néel temperature is 238 K (quoted by Verseils et al., arXiv:2104.09384, 2021).", "The measured direction of the moments is perpendicular to the 6.0 Å axis, by neutron diffraction (quoted by Beauvois et al., arXiv:1909.09573, 2019).", "The measured pressure of the first change of structure is about 7 GPa, to a Pbnm structure with the 6.0 Å axis doubled, at room temperature, by x-ray diffraction (quoted by Verseils et al., arXiv:2104.09384, 2021).", "The measured elastic constants include C₁₁ = 106.7 GPa, C₁₂ = 63.5 GPa, C₁₃ = 59.8 GPa, C₃₃ = 183.7 GPa, C₄₄ = 53.7 GPa and C₆₆ = 63.8 GPa, at 295 K, by resonant ultrasound spectroscopy, on a single crystal (Krenzel et al., International Journal of Materials Research, 2012). In a magnet, the spins and their domains can soften a measured modulus. In this crystal's measurements the axes have been renamed where needed, so that they should be the calculated cell's. The papers may name them otherwise.", "A real order can be non-collinear, or repeat over a longer distance than any of the few arrangements that are calculated.", "Measured: band gap 2.1 eV (approximate value).", "Measured: density 6.51 g/cm³ (orthorhombic, ceramic).", "Measured: density 6530 kg/m³.", "Measured on Bi2Fe4O9 (Pbam): smallest direct gap 2.8 eV (film, optical).", "Measured: volume 13.34 Å³/atom (diffraction).", "Measured: volume 13.43 Å³/atom (diffraction)."], "structure": {"cell": {"a": 8.036, "b": 8.462, "c": 6.036}, "sites": [["Bi", "4g", 0.1796, 0.3245, 0], ["Fe", "4e", 0, 0, 0.2592], ["Fe", "4h", 0.1474, 0.6638, 0.5], ["O", "2d", 0, 0.5, 0.5], ["O", "4g", 0.1503, 0.0692, 0], ["O", "4h", 0.134, 0.0931, 0.5], ["O", "8i", 0.1304, 0.7938, 0.2415]], "relaxed_in": "r²SCAN+U (U = 2.5 eV on Fe)", "before_relaxation": {"source": "a measured one from the Crystallography Open Database", "space_group": "Pbam", "cell": {"a": 7.905, "b": 8.428, "c": 6.005}, "sites": [["Bi", "4g", 0.1761, 0.3285, 0], ["Fe", "4e", 0, 0, 0.257], ["Fe", "4h", 0.149, 0.666, 0.5], ["O", "2d", 0, 0.5, 0.5], ["O", "4g", 0.143, 0.085, 0], ["O", "4h", 0.137, 0.082, 0.5], ["O", "8i", 0.127, 0.802, 0.243]]}}, "notes_on_the_results": {"notes": ["DFT reaches this structure both by itself and after a learned potential has taken the relaxation's first steps. No distortion of lower symmetry was looked for, except any that an order of spins or orbitals brings, so the crystal may be unstable against one.", "Through its 4 O, Bi shares edges with 2 Fe, and corners with 2 Bi (Bi–O–Bi 140°) and 4 Fe. Through its 6 O, Fe1 shares edges with 2 Bi and 2 Fe, and corners with 2 Bi and 4 Fe (Fe–O–Fe 119 to 130°). Through its 4 O, Fe2 shares corners with 2 Bi and 5 Fe (Fe–O–Fe 119 to 180°).", "The relaxed crystal is itself among the listed phases, one from the Materials Project, and the Materials Project or the COD lists a sample in its space group.", "In its magnetic order, a distortion shifts atoms by up to 0.01 Å, which is averaged out in the structure that is given. Before that averaging, Fe1 has 6 O at 1.97 to 2.07 Å.", "Occupations of the d shells' natural orbitals, out of 1 for each spin, with U = 2.5 eV on Fe: Fe1, majority 1.00 × 3, 0.99 × 2 and minority 0.28, 0.25, 0.10, 0.09, 0.08; Fe2, majority 0.99 × 5 and minority 0.23, 0.21, 0.20, 0.12 × 2."]}, "run_times": {"relaxation_and_ground_state": ["The learned potential PET-OMat, first guess at the structure, which DFT may not use (30 atoms): 10 s on 4 vCPUs (AMD EPYC).", "r²SCAN+U single point, 11 runs (30 atoms): from 11 s (24 k-points, light settings) to 37 s (24 k-points, spin-polarised) on 4 vCPUs (AMD EPYC), summing to 4.1 min.", "r²SCAN+U single point, 43 runs (spin-polarised): from 5 s (30 atoms, 36 k-points, light settings) to 72 s (60 atoms, 54 k-points) on 16 vCPUs, summing to 9.6 min.", "r²SCAN+U relaxation, 5 runs (spin-polarised): from 14 s (30 atoms, 16 k-points, 6 steps) to 1.8 min (60 atoms, 16 k-points, 7 steps) on 16 vCPUs, summing to 4.0 min.", "r²SCAN+U single point with band energies, 2 runs (60 atoms, 54 k-points, spin-polarised): 1.7 min (bands at 26 k-points) and 5.0 min (bands at 40 k-points) on 16 vCPUs.", "r²SCAN+U single point with band energies (60 atoms, 8 k-points, bands at 10 k-points, spin-polarised): 4 s on one H100 GPU.", "r²SCAN+U+SOC single point with band energies (60 atoms, 8 k-points, bands at 10 k-points): 12 min on 32 vCPUs (AMD EPYC).", "Together these used 12 vCPU-hours and 4 s of an H100."]}}